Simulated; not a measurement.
{"formula": "Sr2AgAu3Al4", "space_group": "P-4m2", "property": "orbital make-up of the electronic states", "method": {"name": "r²SCAN, with Löwdin's projections of the states", "program": "our DFT code", "known_error": "In our tests on 61 crystals, our DFT code and VASP agreed within 0.05 eV on a centre and 1 point on a share nine times in ten, but another choice of orbitals often changes a share by 10 to 60% of itself, and typically moves a centre by 0.1 eV, or by 0.3 for an early metal's d and 0.7 for a metal's p."}, "notes": ["Our DFT code projects the states on free atoms' orbitals, made orthogonal by Löwdin's method, and our own script averages over energy, so counts and shares are approximate.", "A shell's centre is the mean energy of the middle 80% of its filled states, over all its element's atoms, and its marks are the means around their 10% and 90% points. Its count includes its share of the bonds, so a formally empty shell has one too.", "Energies are from the Fermi level, and states are counted down to −12 eV, or −17 for Al 3p. A shell may have gaps between its marks, so its centre is a mean and needn't be a level. Weight in a distant band can pull a mark far out, and the centre too.", "Densities of states are of both spins, and are converged to about 5%, except beside narrow peaks and in dips. Those at the Fermi level are averaged over about 0.1 eV, so beside a steep edge they take in its tail.", "The rest of the states lies in shells that aren't named, such as most elements' outer s, or in no orbital, as between the atoms. Most metals' empty p shells aren't projected on, so their neighbours' counts and shares take in part of that weight.", "The empty d shell of Sr is projected on for the shares, and not for the counts.", "The d shell of Sr is wide enough to take in part of the neighbours' states, so its weight at the Fermi level can be too high.", "These states are calculated without spin–orbit coupling, which would split Au 5d."], "structure": {"cell": {"a": 4.479, "c": 10.627}, "sites": [["Sr", "2g", 0, 0.5, 0.2504], ["Ag", "1a", 0, 0, 0], ["Au", "1b", 0.5, 0.5, 0], ["Au", "2g", 0, 0.5, 0.6288], ["Al", "1c", 0.5, 0.5, 0.5], ["Al", "1d", 0, 0, 0.5], ["Al", "2g", 0, 0.5, 0.8726]], "relaxed_in": "r²SCAN", "starting_structure": "a calculated one from the Alexandria database"}, "values": {"filled_shells": {"Ag 4d": {"electrons_per_atom": 9.8, "centre_eV": -5.5, "lower_mark_eV": -6.4, "upper_mark_eV": -4.5}, "Au 5d": {"electrons_per_atom": 9.6, "centre_eV": -5.32, "lower_mark_eV": -6.2, "upper_mark_eV": -4.3}, "Al 3p": {"electrons_per_atom": 2.5, "centre_eV": -2.8, "lower_mark_eV": -6.5, "upper_mark_eV": -0.3}}, "states_at_the_fermi_level_per_eV_per_atom": 0.45, "mean_states_per_eV_per_atom_in_ranges_from_the_fermi_level": {"−1.5 to 0 eV": 0.44, "−0.3 to 0 eV": 0.51, "0 to 0.3 eV": 0.4, "0 to 1.5 eV": 0.35}, "shares_at_the_fermi_level_percent": {"Al 3p": 52, "Sr 4d": 26, "Au 5d": 6, "Ag 4d": 1, "the rest": 14}, "states_at_the_fermi_level_per_eV_per_atom_of_its_element": {"Sr 4d": 0.58, "Ag 4d": 0.067, "Au 5d": 0.092, "Al 3p": 0.58}}, "ground_state": {"method": "r²SCAN", "program": "our DFT code", "energy_above_hull_meV_per_atom": 2, "magnetic_order": "none"}, "notes_on_the_results": {"notes": ["Within 1.5 eV of the Fermi level the density of states, per eV and atom and averaged over about 0.1 eV, is highest (0.58) at −0.35 eV. Within 1.5 eV of the Fermi level it is lowest (0.29) at +1.20 eV."]}, "run_times": {"this_property": ["Our DFT code, r²SCAN single point with density of states, 2 runs (10 atoms, 256 k-points, 1,575-point k-mesh for the density of states): 28 to 39 s each on 16 vCPUs (AMD EPYC).", "Of these, the runs added for the analysis of the shells (methods run: r²SCAN) used 7.5 vCPU-minutes.", "Of these, the runs added for the analysis of the Fermi level (methods run: r²SCAN) used 10 vCPU-minutes.", "A calculation may also rest on runs that weren't added for it."]}}